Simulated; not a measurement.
{"formula": "Sr3Fe2RuO9", "space_group": "P-3m1", "property": "electric field gradients and quadrupole couplings", "method": {"name": "r²SCAN+U (U = 2.5 eV on Fe)", "program": "dft", "known_error": "In our tests on 74 crystals, none a known magnet or with a U, 83 quadrupole couplings lay typically 10% from the measured ones, but small ones can be far off, and in four salts with nearly degenerate d orbitals Fe's Mössbauer splittings were mostly 1.6 to 3 times too large."}, "notes": ["The gradients are for atoms at rest. Vzz is the tensor's principal value of largest size. A coupling is the size of eQVzz/h, for the isotope's tabulated quadrupole moment Q (Stone, IAEA, INDC(NDS)-0833, 2021). A site's number counts its element's sites in the structure's order.", "The gradients are those of the magnetic state, whose order, uneven filling of the orbitals or slight distortion can give a site a gradient or an asymmetry that the structure's symmetry forbids. Where it makes a site's atoms differ, the largest is given. An NQR line leaves out the hyperfine field of that order, which would split it.", "The remaining notes are on the crystal's structure and ground state.", "r²SCAN+U can choose the wrong magnetic order, or give one to a crystal that really has none."], "caution": "Some of these results are doubtful; see the notes after them.", "values": {"sites": {"Sr1": {"Vzz_1e21_V_per_m2": 1.36, "asymmetry": 0.0, "isotope": "87Sr", "quadrupole_coupling_size_MHz": 10.0, "highest_NQR_line_MHz": 1.67}, "Sr2": {"Vzz_1e21_V_per_m2": -0.47, "asymmetry": 0.0, "isotope": "87Sr", "quadrupole_coupling_size_MHz": 3.48, "highest_NQR_line_MHz": 0.581}, "Fe": {"Vzz_1e21_V_per_m2": -0.13, "asymmetry": 0.0}, "Ru": {"Vzz_1e21_V_per_m2": -0.08, "asymmetry": 0.0, "isotope": "101Ru", "quadrupole_coupling_size_MHz": 0.886, "highest_NQR_line_MHz": 0.266}, "O1": {"Vzz_1e21_V_per_m2": 10.7, "asymmetry": 0.01, "Vzz_axis": "towards a neighbouring Fe", "isotope": "17O", "quadrupole_coupling_size_MHz": 6.63, "highest_NQR_line_MHz": 1.99}, "O2": {"Vzz_1e21_V_per_m2": 8.77, "asymmetry": 0.01, "Vzz_axis": "along its bonds to Fe and Ru", "isotope": "17O", "quadrupole_coupling_size_MHz": 5.43, "highest_NQR_line_MHz": 1.63}}}, "structure": {"cell": {"a": 5.513, "c": 6.772}, "sites": [["Sr", "1a", 0, 0, 0], ["Sr", "2d", "1/3", "2/3", 0.3293], ["Fe", "2d", "1/3", "2/3", 0.838], ["Ru", "1b", 0, 0, 0.5], ["O", "3e", 0.5, 0, 0], ["O", "6i", 0.1655, 0.8345, 0.665]], "relaxed_in": "r²SCAN+U (U = 2.5 eV on Fe)", "starting_structure": "a calculated one from the Alexandria database"}, "ground_state": {"method": "r²SCAN+U", "program": "dft", "energy_above_hull_meV_per_atom": 17, "magnetic_order": "ferrimagnetic"}, "notes_on_the_results": {"notes": ["By Löwdin's projections, O1's p orbital along the axis of Vzz holds 1.52 electrons, and the two across it 1.75 each on average; O2's p orbital along the axis of Vzz holds 1.53 electrons, and the two across it 1.73 each on average. These counts move charge from anions to cations, so they compare only between sites with like neighbours, and to about 0.03 electron. In our tests such counts followed large changes of a gradient, but not always those of about 10%.", "At Sr1, Sr2, Fe and Ru, a coarser mesh of k-points may change the gradient by up to a quarter, or by 0.04 × 10²¹ V/m² where it is small.", "The remaining notes are on the crystal's structure and ground state.", "The electrons with a U may settle in several states, and this is the lowest that a search found in this cell.", "The crystal comes out as a metal with its U, which suits insulators: a U favours moments, and an order of charges or orbitals that would open a gap can be missed.", "The ground state leaves out spin–orbit coupling, which is strong on Ru, and can change or remove the moments, and with them the order and any gap."]}, "run_times": {"this_property": ["r²SCAN+U single point with electric field gradients, 2 runs (15 atoms, spin-polarised): 20 s (486 k-points) and 41 s (1,152 k-points) on 16 vCPUs (AMD EPYC).", "r²SCAN+U single point (15 atoms, 486 k-points, spin-polarised): 24 s on 16 vCPUs (AMD EPYC).", "Together these used 23 vCPU-minutes."]}}